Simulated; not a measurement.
{"material": "amorphous Si₉₂B₈ oxynitride with 91% N", "nominal_atomic_percent": {"B": 3.41, "N": 52.23, "O": 5.17, "Si": 39.2}, "how_its_cells_were_made": "The learned potential PET-MAD-S 1.6 cooled 6 melts of about 102 atoms (starting temperature 4100 to 4300 K) at 110 to 120 K/ps, with its pressure corrected to DFT's, to 45% of their starting temperature, and then to 300 K in a few ps. VASP, in r²SCAN+rVV10 without spin, then relaxed each glass's atoms and volume at 0 K. Springs kept the hot anions from pairing. So fast a quench leaves more disorder than a real glass has, and the composition may really crystallise or unmix.", "cell": "Number 6 of 6. One cell's values scatter about the glass's.", "atoms_in_the_cell": {"B": 4, "N": 54, "O": 5, "Si": 40}, "structure": {"method": "A learned potential's quench, last relaxed in r²SCAN+rVV10 by our DFT code.", "cubic_cell_side_angstrom": 10.318, "positions_angstrom": {"B": [[6.23, 9.46, 5.11], [1.77, 9.52, 9.74], [9.67, 3.44, 1.69], [5.15, 9.29, 2.81]], "N": [[6.17, 8.85, 3.79], [6.7, 6.92, 8.31], [5.45, 6.25, 2.66], [3.15, 5.82, 8.5], [4.21, 0.13, 2.95], [7.37, 9.78, 5.98], [5.85, 4.9, 0.8], [9.91, 5.43, 5.16], [0.59, 1.31, 7.3], [4.94, 6.32, 6.79], [3.21, 9.65, 9.98], [0.82, 5.43, 9.81], [8.27, 3.38, 4.47], [9.21, 7.72, 5.86], [4.71, 2.68, 1.98], [6.89, 1.35, 3.43], [7.0, 6.6, 5.15], [2.11, 3.47, 8.13], [2.62, 5.24, 5.68], [3.28, 4.7, 2.98], [3.91, 1.85, 9.63], [6.94, 2.03, 6.64], [8.35, 5.89, 3.02], [2.44, 7.38, 1.25], [1.37, 8.16, 9.29], [2.63, 3.85, 0.59], [4.77, 7.17, 10.1], [4.68, 3.69, 7.5], [8.13, 3.33, 1.77], [9.57, 0.82, 2.11], [8.36, 5.02, 9.93], [8.98, 8.35, 3.32], [0.0, 7.27, 1.46], [0.27, 3.81, 2.76], [4.92, 9.6, 5.78], [1.6, 6.81, 3.95], [7.53, 7.36, 0.72], [9.95, 0.13, 4.85], [1.12, 7.0, 6.97], [10.15, 2.92, 0.39], [3.61, 1.02, 7.34], [5.91, 0.19, 8.69], [3.71, 8.23, 7.7], [2.07, 1.71, 1.88], [2.4, 0.76, 4.85], [1.3, 9.46, 2.8], [4.14, 7.26, 4.59], [5.0, 1.97, 4.87], [5.08, 8.58, 1.63], [6.78, 2.85, 9.32], [9.88, 9.37, 7.41], [0.71, 0.24, 9.89], [0.64, 2.91, 5.5], [8.34, 0.69, 8.61]], "O": [[9.84, 3.77, 8.04], [7.16, 4.62, 7.06], [6.09, 4.05, 3.57], [7.14, 0.89, 0.87], [9.27, 7.09, 8.73]], "Si": [[9.84, 4.29, 9.59], [2.51, 0.35, 3.14], [9.06, 9.4, 5.88], [9.94, 9.8, 3.24], [7.07, 0.45, 7.36], [4.93, 7.0, 8.48], [3.78, 8.29, 0.6], [3.1, 5.96, 4.15], [4.29, 8.02, 6.11], [1.06, 6.99, 0.21], [6.82, 2.31, 4.91], [5.14, 1.57, 3.19], [3.5, 2.36, 0.84], [6.66, 6.12, 6.74], [1.1, 6.15, 5.5], [9.93, 3.84, 4.54], [3.72, 5.06, 6.99], [5.0, 4.53, 2.31], [6.4, 3.32, 7.67], [10.01, 0.37, 8.42], [7.12, 4.01, 0.23], [7.04, 1.16, 9.62], [7.92, 6.67, 9.51], [8.71, 7.25, 2.01], [8.71, 6.71, 4.59], [1.34, 7.74, 2.54], [0.49, 1.36, 0.91], [4.19, 0.3, 8.87], [9.95, 7.71, 7.4], [2.26, 4.63, 9.44], [4.0, 0.78, 5.69], [0.7, 2.99, 7.25], [0.84, 1.15, 5.58], [7.96, 1.51, 2.12], [5.79, 7.17, 4.0], [3.55, 2.53, 8.1], [7.65, 4.35, 3.19], [5.85, 6.93, 1.13], [2.31, 7.34, 8.1], [1.99, 3.81, 2.23]]}}, "density": {"method": "The volume that VASP's r²SCAN+rVV10 gave after the learned potential's quench.", "known_error": "It was 4% from the measured density (root mean square) in 45 oxide glasses and dense films.", "g_per_cm3": 3.03}, "thermal_conductivity": {"method": "Calculated by the harmonic theory of Allen and Feldman, in r²SCAN+rVV10 without spin, by our plane-wave PAW DFT code. That relaxed the cell's atoms again at its volume, to 0.003 eV/Å, and found its force constants by perturbation theory, at 500 eV and Γ. They were interpolated to 4×4×4 wavevectors, with the long-ranged forces of the Born charges. A mode's diffusivity sums its couplings to the others by the heat flux, and we gave that sum's delta function a Gaussian's standard deviation of 1.9 meV, which is four spacings of the lower half of the modes. The modes have Bose–Einstein statistics, and the structure is frozen at every temperature. Anharmonicity, the long free paths of sound waves, any electrons' heat and a film's interfaces are left out.", "known_error": "It usually reads low, and it failed its check on films. For about 55 bulk oxide glasses at room temperature, it gave a median 0.8 of the measured value, and 0.65 to 1.1 for eight in ten. About a quarter of those were measured as diffusivities, which we multiplied by our own heat capacities. For 19 oxide and nitride films the median was 0.8 too, but that range was 0.5 to 1.6, and it predicted the changes between one laboratory's films no better than assuming none. In–Zn and In–Ga–Zn oxides read 0.45 to 0.75, and no oxide of Hf or Zr could be checked. Other temperatures are nearly unchecked, and the cold values can be much lower still, as Si₃N₄'s was at 100 K.", "cautions": ["Some of these results are doubtful; see the notes after them."], "at_300_k_w_per_m_k": 1.48, "along_x_y_and_z_at_300_k_w_per_m_k": [1.55, 1.3, 1.58], "by_temperature_w_per_m_k": {"100 K": 0.513, "150 K": 0.853, "200 K": 1.12, "250 K": 1.32, "300 K": 1.48, "400 K": 1.68, "500 K": 1.81, "600 K": 1.89}, "notes_on_the_results": {"cautions": ["In this cell, halving or doubling the Gaussian changes the value at 100 K by 15%."]}}, "dielectric_response": {"method": "Perturbation theory in r²SCAN+rVV10 by our DFT code, on a shifted 2×2×2 mesh, with the ions' part from the harmonic modes at Γ. One soft mode can dominate that part in a cell.", "known_error": "These weren't themselves checked against measurements. In 356 oxide cells both constants were a median 2% above those of a method in VASP, whose static constant erred by about 25% against measured oxides. That one was 1.6 to 1.8 times too high for five of nine films with much La or Zr, and only 0.4 to 0.6 of the four highest measured constants, those of Nb₂O₅, SrTa₂O₆, LaLuO₃ and a bismuth borate.", "electronic_dielectric_constant": 4.1, "static_dielectric_constant": 9.23, "mean_born_charges_e": {"B": 2.13, "N": -2.44, "O": -2.05, "Si": 3.34}}, "run_times": ["r²SCAN+rVV10 relaxation, perturbation theory with a field and Allen–Feldman sums in our DFT code (103 atoms): 338 s on 16 vCPUs (AMD EPYC)."]}